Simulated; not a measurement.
{"formula": "C12H10Li2O6", "space_group": "C2/c", "property": "Bader charges", "method": {"name": "r²SCAN+rVV10, with Bader's analysis of the density", "program": "our DFT code", "known_error": "In our tests on over 100 crystals, our DFT code's and VASP's mean charges of an element differed by 0.01 e in the median, and by about 0.3 e at most, in perchlorates, where our DFT code's match a calculation with all the electrons."}, "notes": ["Sites are numbered by element in the order of the structure's list, and are given only where an element's atoms differ by 0.05 e or more.", "A Bader charge is not an oxidation state: in a salt it's usually smaller, and in an alloy it also counts how the atoms share the space.", "Our own script averages the atoms' charges, and gives any maximum of the density on a bond between two like atoms of a non-metal or metalloid to those atoms.", "The remaining notes are on the crystal's structure and ground state.", "The gap in r²SCAN+rVV10 is typically 20 to 30% too narrow, by our tests."], "values": {"mean_charges_e": {"Li": 0.91, "H": 0.3, "C": 0.26, "O": -1.32}, "charges_of_unlike_sites_e": {"H1": 0.62, "H2": 0.63, "H3": 0.08, "H4": 0.08, "H5": 0.06, "C1": 1.7, "C2": -0.03, "C3": -0.03, "C4": -0.03, "C5": -0.03, "C6": -0.01, "O1": -1.34, "O2": -1.29, "O3": -1.32}, "mean_basin_volumes_Å3": {"Li": 3.1, "H": 4.7, "C": 10.0, "O": 18.0}}, "structure": {"cell": {"a": 23.39, "b": 6.6, "c": 7.466, "beta": 91.17}, "sites": [["Li", "8f", 0.0316, 0.1888, 0.4018], ["H", "8f", 0.0587, 0.4623, 0.6408], ["H", "8f", 0.0619, 0.2401, 0.7136], ["H", "8f", 0.1423, 0.3242, 0.3298], ["H", "8f", 0.1584, 0.1277, 0.7851], ["H", "8f", 0.2469, 0.3748, 0.3544], ["C", "8f", 0.0813, 0.1859, 0.0398], ["C", "8f", 0.1442, 0.2225, 0.054], ["C", "8f", 0.1692, 0.2952, 0.2161], ["C", "8f", 0.1779, 0.1827, 0.9087], ["C", "8f", 0.2272, 0.3233, 0.2298], ["C", "8f", 0.2374, 0.2143, 0.918], ["O", "8f", 0.0495, 0.2633, 0.1577], ["O", "8f", 0.0638, 0.3217, 0.6049], ["O", "8f", 0.0615, 0.0826, 0.911]], "relaxed_in": "r²SCAN+rVV10", "starting_structure": "a measured one from the Crystallography Open Database"}, "ground_state": {"method": "r²SCAN+rVV10", "program": "our DFT code", "energy_above_hull_meV_per_atom": 117, "magnetic_order": "none"}, "notes_on_the_results": {"notes": ["The basins leave out 2% of the cell, where the density is under 0.001 electrons per bohr³."]}, "run_times": {"this_property": ["Our DFT code, r²SCAN+rVV10 single point with Bader charges (60 atoms, 72 k-points): 37 s on 16 vCPUs (AMD EPYC)."]}}